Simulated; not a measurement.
{"material": "Cu(001) on HfO₂(210) (polar orthorhombic hafnia structure)", "family": "metal films on oxides and halides", "design": {"metal": "Cu(001)", "substrate": "o-HfO2(210)"}, "interface": "Cu(001) on HfO₂(210) (polar orthorhombic hafnia structure)", "metal_structure": "fcc", "model": "A clean film on a clean face, at 0 K. It is strained to a common cell with at least six of its atoms to a layer, and never to a smaller one or a multiple of that, even where the two lattices match, so it usually meets the face at many different sites. The work of adhesion is the work to part them, or twice the metal's surface energy if that is less. The contact angle follows from it by the Young–Dupré equation.", "method": "r²SCAN+rVV10 with PAW at 450 eV, in the DFT code. The learned potential PET-MAD searched for the face's reconstruction and the film's placing, and DFT relaxed the lowest that it found, with the ceramic's lower half held and the film's outer layers rigid. There is no dipole correction. Each material's crystal and surface energy, and an insulator's band edges, were calculated once beforehand, and aren't among this design's timed runs.", "check_against_measurements": {"summary": "The work of adhesion was compared with published wetting, mostly read at second hand (Harding 1970, Ogino 1973, Li 1992, Gladkikh 2015, and others). Nearly all is of liquid drops, whose works were divided by 0.78, the median ratio of the liquids' measured tensions to the calculated surface energies. On 46 pairs, changes were 0.73 J/m² off, against 0.84 for predicting none, but changes of substrate alone were no better than predicting none, and Fe, Co and Ni on silica came out about 1 J/m² too low. So the least change is supported only for a change of metal. A single contact angle, fitted to all pairs, does better, at 0.60. Pairs that reacted in the laboratory were left out, though some are allowed here, such as Ti on MgO. The angle was not scored, and the height and the barrier are unchecked. Three pairs that were found later, on Y₂O₃ and BaTiO₃, were missed by 0.4 to 0.6 J/m², and leave those figures nearly as they are. Only 16 of the listed crystals were compared, so the rest are unchecked, as are films of Sb, Bi and compounds.", "properties": {"work of adhesion": {"bar": "missed, with an error in a change of 0.73 J/m² where at most 0.45 was allowed, and 73% of signs right where 80% were needed", "least_change_taken_as_resolved": "0.8 J/m²"}}, "failed": {"a work of adhesion's change between two substrates": "an error in a change of 0.68 J/m², against a bar of 0.45 and 0.60 for predicting no change"}}, "work_of_adhesion_J_per_m2": 1.23, "work_to_part_J_per_m2": 1.23, "work_to_part_before_sides_relax_J_per_m2": 1.51, "work_to_part_by_PET_MAD_J_per_m2": 0.91, "given_back_as_sides_relax_J_per_m2": {"film": 0.05, "ceramic": 0.23}, "contact_angle_degrees": 113, "metal_surface_energy_J_per_m2": 2.02, "ceramic_surface_energy_mean_of_both_faces_J_per_m2": 1.91, "first_layer_above_highest_ceramic_atom_angstrom": 1.8, "first_layer_to_nearest_ceramic_atom": {"Cu–O": {"least_angstrom": 1.92, "mean_angstrom": 2.69, "film_atoms": 18, "film_atoms_near_the_least": 5, "near_means_within_angstrom": 0.35}, "Cu–Hf": {"least_angstrom": 2.74, "mean_angstrom": 3.11, "film_atoms": 18, "film_atoms_near_the_least": 11, "near_means_within_angstrom": 0.35}}, "in_the_top_angstrom_of_a_cell_of_the_bare_face": "4 O and 2 Hf", "area_angstrom2": 114.2, "film_principal_strains": [0.0018, -0.0012], "angle_as_laid_between_film_shortest_in_plane_bond_and_face_shortest_repeat_degrees": 0.0, "k_mesh": [5, 1, 1], "electron_barrier_with_HSE06_edges_eV": 2.69, "ceramic_HSE06_gap_on_its_mesh_eV": 6.14, "barrier_range_over_the_middle_atoms_eV": 0.81, "barrier_definition": "The bulk's HSE06 conduction edge, lined up on the electrostatic potential at the slab's middle atoms, less the slab's r²SCAN+rVV10 Fermi level. The range is the span of those atoms' line-ups. That span is between single sites of a thin, relaxed slab, and isn't the mean's error. In 173 test designs the innermost atoms alone moved the mean by at most about 0.25 eV.", "bulk_HSE06_and_r2SCAN_edges_seconds_on_16_CPUs": 103, "crystals": ["HfO₂ is indexed in Pca21, with a = 5.230 Å, b = 5.018 Å, c = 5.045 Å, as DFT relaxed it. It started from the Materials Project's entry mp-685097, which PET-MAD relaxed first."], "structure_relaxed_by_PET_MAD": {"cell_angstrom": [[0.0, 5.045, 0.0], [-22.634, 0.0, 0.0], [0.0, 0.0, 26.987]], "elements": ["O", "O", "Hf", "Hf", "Hf", "Hf", "O", "O", "O", "O", "O", "O", "O", "O", "O", "O", "O", "O", "Hf", "Hf", "Hf", "Hf", "O", "O", "O", "O", "Hf", "Hf", "Hf", "Hf", "O", "O", "O", "O", "O", "O", "O", "O", "O", "O", "O", "O", "Hf", "Hf", "Hf", "Hf", "O", "O", "O", "O", "Hf", "Hf", "Hf", "Hf", "O", "O", "O", "O", "O", "O", "O", "O", "O", "O", "O", "O", "Hf", "Hf", "Hf", "Hf", "O", "O", "O", "O", "Hf", "Hf", "Hf", "Hf", "O", "O", "O", "O", "O", "O", "O", "O", "O", "O", "O", "O", "Hf", "Hf", "Hf", "Hf", "O", "O", "Cu", "Cu", "Cu", "Cu", "Cu", "Cu", "Cu", "Cu", "Cu", "Cu", "Cu", "Cu", "Cu", "Cu", "Cu", "Cu", "Cu", "Cu", "Cu", "Cu", "Cu", "Cu", "Cu", "Cu", "Cu", "Cu", "Cu", "Cu", "Cu", "Cu", "Cu", "Cu", "Cu", "Cu", "Cu", "Cu", "Cu", "Cu", "Cu", "Cu", "Cu", "Cu", "Cu", "Cu", "Cu", "Cu", "Cu", "Cu", "Cu", "Cu", "Cu", "Cu", "Cu", "Cu", "Cu", "Cu", "Cu", "Cu", "Cu", "Cu", "Cu", "Cu", "Cu", "Cu", "Cu", "Cu", "Cu", "Cu", "Cu", "Cu", "Cu", "Cu"], "positions_angstrom": [[-1.118, 0.884, 5.508], [-12.435, 0.884, 5.508], [-11.105, 2.067, 6.302], [-22.422, 2.067, 6.302], [-5.376, 0.134, 6.146], [-16.693, 0.134, 6.146], [-6.917, 1.157, 5.5], [-18.234, 1.157, 5.5], [-3.79, 1.349, 6.277], [-15.107, 1.349, 6.277], [-3.675, 3.916, 6.505], [-14.992, 3.916, 6.505], [-9.489, 0.938, 6.467], [-20.806, 0.938, 6.467], [-9.478, 3.449, 6.583], [-20.796, 3.449, 6.583], [-6.132, 3.438, 6.861], [-17.449, 3.438, 6.861], [-7.842, 2.287, 6.874], [-19.159, 2.287, 6.874], [-2.191, 0.112, 7.008], [-13.508, 0.112, 7.008], [-0.951, 3.43, 7.223], [-12.268, 3.43, 7.223], [-5.636, 0.897, 7.959], [-16.953, 0.897, 7.959], [-4.301, 2.605, 7.928], [-15.618, 2.605, 7.928], [-9.731, 4.888, 8.193], [-21.048, 4.888, 8.193], [-0.27, 0.979, 8.012], [-11.587, 0.979, 8.012], [-8.145, 1.214, 8.583], [-19.462, 1.214, 8.583], [-8.065, 3.75, 8.79], [-19.382, 3.75, 8.79], [-2.804, 1.268, 8.686], [-14.121, 1.268, 8.686], [-2.764, 3.77, 8.994], [-14.081, 3.77, 8.994], [-10.512, 3.242, 9.258], [-21.829, 3.242, 9.258], [-1.077, 2.526, 9.221], [-12.394, 2.526, 9.221], [-6.578, 0.004, 9.523], [-17.895, 0.004, 9.523], [-5.469, 3.215, 9.529], [-16.786, 3.215, 9.529], [-9.979, 0.712, 10.247], [-21.299, 0.715, 10.27], [-8.834, 2.466, 10.276], [-20.15, 2.47, 10.278], [-2.966, 0.041, 10.553], [-14.28, 0.049, 10.551], [-4.85, 0.752, 10.555], [-16.176, 0.75, 10.552], [-1.299, 1.273, 10.844], [-12.63, 1.28, 10.847], [-1.218, 3.804, 11.117], [-12.569, 3.81, 11.105], [-7.305, 1.22, 11.054], [-18.639, 1.211, 11.05], [-7.229, 3.735, 11.241], [-18.556, 3.723, 11.234], [-3.741, 3.499, 11.787], [-15.077, 3.529, 11.829], [-5.585, 2.439, 11.587], [-16.911, 2.428, 11.581], [-11.043, 0.023, 11.871], [-22.357, 0.022, 11.883], [-9.794, 3.336, 11.847], [-21.073, 3.362, 11.902], [-3.066, 0.873, 12.598], [-14.436, 0.932, 12.606], [-1.876, 2.58, 12.699], [-13.188, 2.615, 12.725], [-7.456, 4.896, 12.878], [-18.811, 4.86, 12.886], [-9.26, 0.832, 12.95], [-20.576, 0.838, 12.979], [-5.835, 1.026, 13.211], [-17.215, 1.007, 13.192], [-5.829, 3.559, 13.352], [-17.186, 3.542, 13.34], [-0.385, 1.341, 13.287], [-11.722, 1.342, 13.268], [-0.309, 3.81, 13.634], [-11.611, 3.815, 13.548], [-8.358, 3.576, 14.155], [-19.689, 3.625, 14.34], [-10.035, 2.545, 13.728], [-21.352, 2.54, 13.764], [-4.26, 4.714, 13.653], [-15.616, 4.732, 13.624], [-2.949, 3.276, 14.25], [-14.239, 3.38, 14.338], [-28.276, 3.589, 16.117], [-25.728, 3.658, 16.132], [-23.146, 3.755, 15.872], [-20.646, 3.672, 16.164], [-18.134, 3.602, 15.935], [-15.654, 3.54, 16.166], [-13.14, 3.611, 16.018], [-10.686, 3.643, 16.25], [-30.801, 3.636, 16.074], [-28.241, 6.08, 16.079], [-25.757, 6.153, 16.144], [-23.184, 6.254, 16.076], [-20.707, 6.184, 16.226], [-18.172, 6.124, 16.136], [-15.694, 6.044, 16.198], [-13.187, 6.122, 16.152], [-10.656, 6.187, 16.221], [-30.793, 6.153, 16.178], [-29.514, 4.863, 17.879], [-26.985, 4.869, 17.887], [-24.444, 4.903, 17.85], [-21.984, 4.893, 17.876], [-19.416, 4.89, 17.913], [-16.954, 4.815, 17.878], [-14.404, 4.843, 17.911], [-11.944, 4.885, 17.908], [-9.376, 4.889, 17.924], [-29.504, 2.353, 17.878], [-26.997, 2.36, 17.892], [-24.454, 2.404, 17.863], [-21.979, 2.432, 17.864], [-19.408, 2.381, 17.9], [-16.944, 2.348, 17.884], [-14.41, 2.33, 17.916], [-11.948, 2.376, 17.91], [-9.37, 2.383, 17.925], [-28.249, 3.624, 19.707], [-25.734, 3.624, 19.707], [-23.219, 3.624, 19.707], [-20.704, 3.624, 19.707], [-18.19, 3.624, 19.707], [-15.675, 3.624, 19.707], [-13.16, 3.624, 19.707], [-10.645, 3.624, 19.707], [-30.764, 3.624, 19.707], [-28.249, 6.146, 19.707], [-25.734, 6.146, 19.707], [-23.219, 6.146, 19.707], [-20.704, 6.146, 19.707], [-18.19, 6.146, 19.707], [-15.675, 6.146, 19.707], [-13.16, 6.146, 19.707], [-10.645, 6.146, 19.707], [-30.764, 6.146, 19.707], [-29.507, 4.885, 21.488], [-26.992, 4.885, 21.488], [-24.477, 4.885, 21.488], [-21.962, 4.885, 21.488], [-19.447, 4.885, 21.488], [-16.932, 4.885, 21.488], [-14.417, 4.885, 21.488], [-11.902, 4.885, 21.488], [-9.388, 4.885, 21.488], [-29.507, 2.362, 21.488], [-26.992, 2.362, 21.488], [-24.477, 2.362, 21.488], [-21.962, 2.362, 21.488], [-19.447, 2.362, 21.488], [-16.932, 2.362, 21.488], [-14.417, 2.362, 21.488], [-11.902, 2.362, 21.488], [-9.388, 2.362, 21.488]]}, "structure_relaxed_by_DFT": {"cell_angstrom": [[0.0, 5.045, 0.0], [-22.634, 0.0, 0.0], [0.0, 0.0, 26.987]], "elements": ["O", "O", "Hf", "Hf", "Hf", "Hf", "O", "O", "O", "O", "O", "O", "O", "O", "O", "O", "O", "O", "Hf", "Hf", "Hf", "Hf", "O", "O", "O", "O", "Hf", "Hf", "Hf", "Hf", "O", "O", "O", "O", "O", "O", "O", "O", "O", "O", "O", "O", "Hf", "Hf", "Hf", "Hf", "O", "O", "O", "O", "Hf", "Hf", "Hf", "Hf", "O", "O", "O", "O", "O", "O", "O", "O", "O", "O", "O", "O", "Hf", "Hf", "Hf", "Hf", "O", "O", "O", "O", "Hf", "Hf", "Hf", "Hf", "O", "O", "O", "O", "O", "O", "O", "O", "O", "O", "O", "O", "Hf", "Hf", "Hf", "Hf", "O", "O", "Cu", "Cu", "Cu", "Cu", "Cu", "Cu", "Cu", "Cu", "Cu", "Cu", "Cu", "Cu", "Cu", "Cu", "Cu", "Cu", "Cu", "Cu", "Cu", "Cu", "Cu", "Cu", "Cu", "Cu", "Cu", "Cu", "Cu", "Cu", "Cu", "Cu", "Cu", "Cu", "Cu", "Cu", "Cu", "Cu", "Cu", "Cu", "Cu", "Cu", "Cu", "Cu", "Cu", "Cu", "Cu", "Cu", "Cu", "Cu", "Cu", "Cu", "Cu", "Cu", "Cu", "Cu", "Cu", "Cu", "Cu", "Cu", "Cu", "Cu", "Cu", "Cu", "Cu", "Cu", "Cu", "Cu", "Cu", "Cu", "Cu", "Cu", "Cu", "Cu"], "positions_angstrom": [[-1.118, 0.884, 5.508], [-12.435, 0.884, 5.508], [-11.105, 2.067, 6.302], [-22.422, 2.067, 6.302], [-5.376, 0.134, 6.146], [-16.693, 0.134, 6.146], [-6.917, 1.157, 5.5], [-18.234, 1.157, 5.5], [-3.79, 1.349, 6.277], [-15.107, 1.349, 6.277], [-3.675, 3.916, 6.505], [-14.992, 3.916, 6.505], [-9.489, 0.938, 6.467], [-20.806, 0.938, 6.467], [-9.478, 3.449, 6.583], [-20.796, 3.449, 6.583], [-6.132, 3.438, 6.861], [-17.449, 3.438, 6.861], [-7.842, 2.287, 6.874], [-19.159, 2.287, 6.874], [-2.191, 0.112, 7.008], [-13.508, 0.112, 7.008], [-0.951, 3.43, 7.223], [-12.268, 3.43, 7.223], [-5.636, 0.897, 7.959], [-16.953, 0.897, 7.959], [-4.301, 2.605, 7.928], [-15.618, 2.605, 7.928], [-9.731, 4.888, 8.193], [-21.048, 4.888, 8.193], [-0.27, 0.979, 8.012], [-11.587, 0.979, 8.012], [-8.145, 1.214, 8.583], [-19.462, 1.214, 8.583], [-8.065, 3.75, 8.79], [-19.382, 3.75, 8.79], [-2.804, 1.268, 8.686], [-14.121, 1.268, 8.686], [-2.764, 3.77, 8.994], [-14.081, 3.77, 8.994], [-10.512, 3.242, 9.258], [-21.829, 3.242, 9.258], [-1.077, 2.526, 9.221], [-12.394, 2.526, 9.221], [-6.578, 0.004, 9.523], [-17.895, 0.004, 9.523], [-5.469, 3.215, 9.529], [-16.786, 3.215, 9.529], [-9.969, 0.704, 10.229], [-21.291, 0.706, 10.249], [-8.829, 2.466, 10.282], [-20.147, 2.47, 10.286], [-2.961, 0.038, 10.564], [-14.273, 0.048, 10.562], [-4.849, 0.739, 10.546], [-16.175, 0.738, 10.541], [-1.291, 1.269, 10.829], [-12.62, 1.277, 10.831], [-1.206, 3.802, 11.096], [-12.554, 3.812, 11.084], [-7.302, 1.224, 11.04], [-18.635, 1.217, 11.036], [-7.221, 3.741, 11.232], [-18.551, 3.73, 11.228], [-3.723, 3.475, 11.751], [-15.06, 3.51, 11.796], [-5.571, 2.444, 11.588], [-16.899, 2.43, 11.585], [-11.029, 0.016, 11.872], [-22.346, 0.015, 11.883], [-9.78, 3.333, 11.837], [-21.068, 3.353, 11.889], [-3.06, 0.861, 12.584], [-14.427, 0.923, 12.586], [-1.876, 2.586, 12.688], [-13.18, 2.619, 12.709], [-7.45, 4.889, 12.875], [-18.808, 4.852, 12.888], [-9.252, 0.831, 12.924], [-20.575, 0.838, 12.94], [-5.826, 1.03, 13.181], [-17.201, 1.005, 13.169], [-5.812, 3.565, 13.336], [-17.169, 3.541, 13.328], [-0.391, 1.33, 13.272], [-11.72, 1.337, 13.25], [-0.306, 3.802, 13.608], [-11.595, 3.814, 13.524], [-8.353, 3.57, 14.123], [-19.694, 3.622, 14.297], [-10.038, 2.528, 13.734], [-21.363, 2.521, 13.765], [-4.261, 4.734, 13.674], [-15.61, 4.738, 13.631], [-2.944, 3.277, 14.223], [-14.208, 3.387, 14.303], [-28.268, 3.604, 16.103], [-25.728, 3.655, 16.102], [-23.146, 3.725, 15.906], [-20.649, 3.699, 16.134], [-18.151, 3.607, 15.947], [-15.682, 3.568, 16.162], [-13.162, 3.622, 16.002], [-10.694, 3.654, 16.221], [-30.798, 3.643, 16.036], [-28.238, 6.094, 16.083], [-25.758, 6.146, 16.135], [-23.181, 6.224, 16.074], [-20.7, 6.2, 16.216], [-18.163, 6.126, 16.126], [-15.688, 6.06, 16.171], [-13.175, 6.133, 16.144], [-10.651, 6.197, 16.209], [-30.789, 6.159, 16.16], [-29.521, 4.87, 17.854], [-26.986, 4.871, 17.865], [-24.443, 4.898, 17.826], [-21.974, 4.898, 17.858], [-19.426, 4.899, 17.883], [-16.956, 4.834, 17.865], [-14.402, 4.858, 17.887], [-11.937, 4.89, 17.88], [-9.383, 4.891, 17.892], [-29.498, 2.364, 17.846], [-26.997, 2.367, 17.869], [-24.465, 2.395, 17.833], [-21.98, 2.432, 17.837], [-19.408, 2.391, 17.875], [-16.943, 2.356, 17.862], [-14.424, 2.344, 17.881], [-11.954, 2.387, 17.883], [-9.369, 2.392, 17.892], [-28.25, 3.628, 19.661], [-25.736, 3.628, 19.661], [-23.221, 3.628, 19.661], [-20.706, 3.628, 19.661], [-18.191, 3.628, 19.661], [-15.676, 3.628, 19.661], [-13.161, 3.628, 19.661], [-10.646, 3.628, 19.661], [-30.765, 3.628, 19.661], [-28.25, 6.151, 19.661], [-25.736, 6.151, 19.661], [-23.221, 6.151, 19.661], [-20.706, 6.151, 19.661], [-18.191, 6.151, 19.661], [-15.676, 6.151, 19.661], [-13.161, 6.151, 19.661], [-10.646, 6.151, 19.661], [-30.765, 6.151, 19.661], [-29.508, 4.89, 21.441], [-26.993, 4.89, 21.441], [-24.478, 4.89, 21.441], [-21.963, 4.89, 21.441], [-19.448, 4.89, 21.441], [-16.933, 4.89, 21.441], [-14.418, 4.89, 21.441], [-11.904, 4.89, 21.441], [-9.389, 4.89, 21.441], [-29.508, 2.367, 21.441], [-26.993, 2.367, 21.441], [-24.478, 2.367, 21.441], [-21.963, 2.367, 21.441], [-19.448, 2.367, 21.441], [-16.933, 2.367, 21.441], [-14.418, 2.367, 21.441], [-11.904, 2.367, 21.441], [-9.389, 2.367, 21.441]]}, "run_times": ["search of a film's placings with PET-MAD (168 atoms): 158 s on 16 vCPUs (AMD EPYC).", "r²SCAN+rVV10 relaxation of a slab, 5 runs (72 to 168 atoms): 39 to 648 s each on 16 vCPUs (AMD EPYC, Intel Xeon).", "r²SCAN+rVV10 levels of a slab (168 atoms): 163 s on 16 vCPUs (AMD EPYC)."]}